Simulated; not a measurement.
{"title": "Selective deposition: binding and first reactions of Mo(C₆H₆)₂ [bis(benzene)molybdenum] on amorphous SiO₂ with 4.1 OH per nm²", "notation": "A star marks what is bound to the surface. ·H marks a molecule or ligand that has taken up a hydrogen. C₆H₆ is benzene.", "series": [{"series": "Selective deposition: Mo(C₆H₆)₂ [bis(benzene)molybdenum] on each surface", "what_changes": "the surface"}, {"series": "Selective deposition: each precursor on amorphous SiO₂ with 4.1 OH per nm²", "what_changes": "the precursor"}], "method": {"slab": "The slab was cut from a glass that the learned potential PET-MAD-S 1.6 quenched from the melt, and that r²SCAN+rVV10 relaxed to zero stress. Its lower part is held, and the cut bonds there are capped with H or OH. That potential chose which silanols to condense, and annealed the top, and r²SCAN+rVV10 then chose among several forms. For this record DFT relaxed all but the 34 held atoms of the slab's 101 (Si₂₉H₁₂O₆₀), in a periodic cell of 12.05 by 12.04 Å at 91° (1.45 nm²) that is 30 Å high.", "dft": "Plane-wave PAW DFT in our DFT code, with a cutoff of 540 eV (around which the plane waves fade out), the Γ point alone, Gaussian smearing of 0.01 eV and a dipole correction. Each gas is one molecule in a box, at the same cutoff. Structures were converged on r²SCAN+rVV10's own forces, to 0.03 eV/Å unless a doubt says otherwise, by our optimiser, in which a learned potential only chooses the next point. Each energy is then a single point with a search for lower electronic states, magnetic ones included. The values in HSE06-D3(BJ), optB88-vdW, rev-vdW-DF2 and ωB97M-V are such single points on r²SCAN+rVV10's structures, and not those methods' own minima or saddles. VASP 6.6.1 repeated r²SCAN+rVV10's single points, with its own PAW datasets and a cutoff of 600 eV. ωB97M-V was run only where r²SCAN+rVV10 gives the slab a gap of over 1.2 eV in all the states concerned.", "search_for_poses": "Poses of the whole molecule were proposed by the learned potential PET-MAD-S 1.6.0 and another learned potential, from 240 starts and by brief heating. DFT relaxed 7 of the lowest. The bound state is the lowest that stayed whole, of those and of the reactions' own starts, and a lower one may exist.", "search_for_reactions": "The sorts of reaction were chosen by rule, from the molecule's groups and the face's sites. Each was searched with the potential PET-MAD (PET-MAD-S 1.6, learned from r²SCAN without spin), with D3(BJ) added, from many docked starts at a few sites of each kind and from the lowest poses, by climbing from half-made bonds and by driving them. A second search with a learned potential proposed further paths. DFT followed the likeliest paths of the likeliest sorts, going by their tops and by how firmly their products are held. A product is its own path's, and a lower one may lie at another site. A saddle has a negative curvature in DFT, and was followed down on both sides. No barrier was searched for between the gas, the bound state and a path's own start. A lower path, or another reaction altogether, may exist.", "warnings": "The optimiser's points go through the program's interface for dynamics, which can warn of a trajectory's energy whenever the search jumps to an unrelated structure. A real change of electronic state at a given structure shows against its single point, and is then listed as a doubt.", "states": "All of these are r²SCAN+rVV10's, unless a key names another method. An atom's number is its place in the cell, and a bonded neighbour is any atom within about 1.3 times the sum of the covalent radii, which at a saddle can be a mere contact. Energies count from the surface before the step, with any arriving gas far away. An imaginary wavenumber is from DFT's curvature along a direction that the optimiser's model gave, so its size is a lower limit. A slab's gap and edges are those of the whole thin slab at its k-points, surface states and underside included, so they aren't the material's own. Where a molecule has no bound empty level, its LUMO is a state of its box. The dipole is the whole cell's, and is positive where its positive end is on top. Lists of vibrations hold the other atoms still, and so can give a smaller imaginary one. Positions are those of the molecule and the atoms that hold it, with the vacuum along +z."}, "known_errors": ["This method's transition states missed our check against measurements: r²SCAN+rVV10 put 18 of 19, mostly of small molecules on silicon and metals, lower against the gas than experiments do, and was off by 0.38 eV on average (76% of their mean size, or 3.7 decades in a rate at 250 °C), and rev-vdW-DF2 by 0.30 eV (59%). A second check judged r²SCAN+rVV10's mean errors by pass marks that we fixed beforehand. Its measurements are mostly of small molecules, and its desorptions mostly of weakly bound ones, near 200 K. The 55 free-energy barriers to desorption from metals were 22% off, mostly too high, which passes, but is no better than guessing one value for all (rev-vdW-DF2 was 30% off, mostly too low, and misses). Without Au and Ag r²SCAN+rVV10's error is 32%, which would miss. The 31 on bare oxides and graphite were 18% off, which passes (rev-vdW-DF2 was 29% off, and misses). The 20 prefactors of desorption were 1.5 decades off, mostly too high, which only just passes, but is no better than guessing one value for all. The 16 free-energy barriers to a first reaction on metals were 26% off, mostly too low, which misses (rev-vdW-DF2 was 26% off, mostly too low, and misses). The 14 free-energy barriers to a layer's decomposition on metals were 51% off, mostly too high, which misses, and is no better than guessing one value for all (rev-vdW-DF2 was 50% off, and misses). The worst was four times too high, in a perfect layer that left its fragments no free site, and 3 more layers gave no value. The 10 chances that a precursor reacts at a collision were 4.2 decades off, too high in 8, which misses, and is no better than guessing one value for all (rev-vdW-DF2 was 4.0 decades off, too high in 8, and misses). About half of those references are our estimates from the dose that saturates a face, whereas the calculation is for its best site. The 12 chances that H₂ or CH₄ reacts at a collision with a metal were 1.6 decades off, too high in 12, which passes (rev-vdW-DF2 was 1.0 decades off, too high in 10, and passes). The 43 full layers' densities were 27% off, which misses. On metals the outcome was right for 42 of 43 molecules that react on heating, and 18 of 27 that leave whole, which misses. Another 5 of its slowest cases hadn't ended. No rate was checked for a precursor of Mo, Ru or Hf, on a native oxide, or for any precursor on a layer.", "In r²SCAN+rVV10, 39 bound states moved by 0.02 eV on average (1% of the binding), and by 0.2 eV at most. The tops of 34 fastest reactions moved by 0.11 eV (11% of the barrier): four were lower by 0.1 to 0.5 eV, and three were higher, the worst by 0.8 and 1.2 eV. Once a slower reaction's top fell by 0.5 eV, which made it the fastest. Both searches share their potentials and their rules for sites, so they can miss the same path.", "Outside the rates, energies are electronic ones, extrapolated to no smearing, with no zero-point, thermal or entropy terms and no spin–orbit coupling. They hold for this slab and coverage, and the slab's size wasn't varied for this case.", "The face is one ideal slab, without steps, defects or impurities other than any that its description names, and it carries one such molecule in each cell.", "These are calculated steps on ideal slabs, and no forecast of whether or where a film grows, even where the methods agree. A rule that we built on such steps called 22 of 50 published cases of selective deposition rightly (44%), where always saying “no selectivity” gets 25.", "The SiO₂ slab isn't in its lowest form. The values here count from the slab as it was prepared, unless they say otherwise."], "doubts": ["This is one patch of 1.5 nm² of one glass, whose sites differ from each other and from other patches'. It has strained small rings, and hollows about 5 Å deep.", "Some of these results are doubtful; see the notes after them."], "binding": {"value": {"quantity": "adsorption energy, which is negative where it binds. With its sign turned it's the barrier to desorption, if none lies in the way of adsorption", "eV": {"r²SCAN+rVV10": -1.07, "HSE06-D3(BJ)": -1.13, "optB88-vdW": -1.21, "rev-vdW-DF2": -0.94, "ωB97M-V": -1.14, "r²SCAN+rVV10 in VASP": -1.1}, "agreement": "The slab's 5 methods with dispersion agree on the sign, and span 0.27 eV, or 25% of r²SCAN+rVV10's value."}, "relaxed_poses_above_the_lowest_in_r²SCAN+rVV10_eV": "0.00, 0.07, 0.08, 0.21, 0.21, 1.49, 1.51. These are the relaxations' own energies, before any search for a lower magnetic state.", "held_by": "no bond or hydrogen bond, going by distances", "shortest_distances_Å": {"its Mo to the face's H": 2.81}, "states": {"the surface alone": {"bonded_neighbours_Å": {"H93": "O92 0.96", "H101": "O100 0.96"}, "bader_charges_e": {"H93": 0.61, "H101": 0.62}, "gap_eV": {"r²SCAN+rVV10": 6.22, "HSE06-D3(BJ)": 7.34}, "band_edges_from_the_vacuum_eV": {"r²SCAN+rVV10": {"highest_filled": -8.15, "lowest_empty": -1.93}, "HSE06-D3(BJ)": {"highest_filled": -9.09, "lowest_empty": -1.75}}, "dipole_e_Å": -0.49}, "the free molecule": {"bonded_neighbours_Å": {"Mo102": "12 C at 2.28 to 2.28"}, "bader_charges_e": {"Mo102": 1.01}, "homo_lumo_gap_eV": {"r²SCAN+rVV10": 1.88, "HSE06-D3(BJ)": 2.77}}, "the bound molecule": {"bonded_neighbours_Å": {"H93": "O92 0.97", "H101": "O100 0.98", "Mo102": "12 C at 2.27 to 2.31"}, "bader_charges_e": {"H93": 0.61, "H101": 0.61, "Mo102": 0.96, "sum over the atoms from the gas": 0.11}, "gap_eV": {"r²SCAN+rVV10": 2.08, "HSE06-D3(BJ)": 2.92}, "dipole_e_Å": -0.21}}, "vibrations": {"method": "r²SCAN+rVV10, harmonic, with imaginary wavenumbers written as negative", "moving_atoms": "C12H12Mo", "zero_point_energy_less_the_reactants_eV": 0.06, "wavenumbers_per_cm": [3186, 3181, 3179, 3178, 3172, 3172, 3168, 3165, 3162, 3157, 3148, 3141, 1536, 1534, 1487, 1484, 1461, 1459, 1457, 1456, 1419, 1403, 1351, 1350, 1165, 1162, 1159, 1156, 1143, 1138, 1030, 1024, 1021, 1016, 1014, 1012, 987, 982, 952, 942, 939, 932, 897, 889, 873, 868, 857, 855, 807, 806, 646, 637, 636, 633, 609, 603, 468, 466, 427, 425, 378, 360, 359, 349, 346, 287, 145, 140, 80, 71, 56, 48, 41, 32, 24]}, "positions_Å": "O92 -0.82 0.73 15.80; H93 -0.40 1.53 16.16; O100 -0.94 5.28 15.86; H101 -0.18 4.79 16.25; Mo102 1.58 3.05 17.59; C103 2.20 4.24 15.73; C104 1.61 3.03 15.29; C105 2.13 1.80 15.74; C106 3.22 1.77 16.64; C107 3.81 2.98 17.08; C108 3.30 4.22 16.63; H109 1.86 5.20 15.37; H110 0.77 3.05 14.60; H111 1.68 0.87 15.42; H112 3.61 0.82 16.99; H113 4.64 2.95 17.77; H114 3.75 5.14 16.96; C115 1.82 3.04 19.84; C116 1.22 4.27 19.48; C117 0.01 4.28 18.74; C118 -0.59 3.06 18.36; C119 0.00 1.82 18.72; C120 1.21 1.82 19.46; H121 2.75 3.03 20.39; H122 1.69 5.20 19.76; H123 -0.45 5.22 18.49; H124 -1.53 3.06 17.81; H125 -0.46 0.89 18.43; H126 1.67 0.87 19.72"}, "reactions": [{"sort": "addition of the face's O–H to its C₆H₆ ligand and its Mo", "equation": "O–H* + Mo(C₆H₆)₂ → O–Mo(C₆H₆)(C₆H₆·H)*", "reacting_bonds": {"where_the_path's_search_began": "at an OH bonded to one Si, with the proton of a neighbour, an OH bonded to one Si", "bonds_to_form": ["H97–C104", "Mo102–O98"], "bonds_to_break": ["O96–H97"], "pairs_that_the_search_drew_together": ["H99–O96"], "bonds_free_to_break_or_stay": ["Mo102–C104", "O98–H99"]}, "outcome": "Three saddles were found on the path. The product has a lower form, which a learned potential found and DFT relaxed, and the way to it wasn't calculated. The reaction energy is that form's.", "doubts": ["Some of these results are doubtful; see the notes after them."], "values": [{"quantity": "barrier, from the bound molecule to the highest saddle", "eV": {"r²SCAN+rVV10": 1.08, "HSE06-D3(BJ)": 1.28, "optB88-vdW": 0.79, "rev-vdW-DF2": 0.95, "ωB97M-V": 1.22, "r²SCAN+rVV10 in VASP": 1.08}, "agreement": "The slab's 5 methods with dispersion span 0.49 eV, or 45% of r²SCAN+rVV10's value."}, {"quantity": "energy of the highest saddle, from the reactants apart", "eV": {"r²SCAN+rVV10": 0.0, "HSE06-D3(BJ)": 0.15, "optB88-vdW": -0.42, "rev-vdW-DF2": 0.01, "ωB97M-V": 0.07, "r²SCAN+rVV10 in VASP": -0.02}, "agreement": "The slab's 5 methods with dispersion disagree on the sign, and span 0.57 eV."}, {"quantity": "reaction energy with all the products on the surface, from the reactants apart", "eV": {"r²SCAN+rVV10": -1.01, "HSE06-D3(BJ)": -0.91, "optB88-vdW": -1.34, "rev-vdW-DF2": -0.96, "ωB97M-V": -0.94, "r²SCAN+rVV10 in VASP": -1.03}, "agreement": "The slab's 5 methods with dispersion agree on the sign, and span 0.43 eV, or 43% of r²SCAN+rVV10's value."}], "notes": ["Where two minima follow each other on the path, the saddle between them wasn't located. They can differ in conformation or in bonding."], "states": [{"state": "the path's start", "is": "a minimum", "energy_eV": -0.76, "lengths_Å": {"H97–C104": 2.77, "Mo102–O98": 4.14, "O96–H97": 0.99, "H99–O96": 1.61, "Mo102–C104": 2.3, "O98–H99": 0.99}, "bonded_neighbours_Å": {"O96": "H97 0.99, Si72 1.63", "H97": "O96 0.99", "O98": "H99 0.99, Si74 1.59", "H99": "O98 0.99", "Mo102": "12 C at 2.26 to 2.33", "C104": "H110 1.08, C103 1.41, C105 1.42, Mo102 2.30"}, "bader_charges_e": {"O96": -1.47, "H97": 0.6, "O98": -1.51, "H99": 0.66, "Mo102": 0.98, "C104": -0.12, "sum over the atoms from the gas": 0.1}, "gap_eV": {"r²SCAN+rVV10": 1.61, "HSE06-D3(BJ)": 2.36}, "dipole_e_Å": -0.33}, {"state": "saddle 1", "is": "a saddle", "energy_eV": -0.28, "lengths_Å": {"H97–C104": 2.41, "Mo102–O98": 3.87, "O96–H97": 1.45, "H99–O96": 1.43, "Mo102–C104": 2.3, "O98–H99": 1.03}, "angles_deg": {"O96–H97–C104": 116, "Mo102–C104–H97": 48, "C104–Mo102–O98": 83, "H99–O98–Mo102": 62}, "imaginary_wavenumber_per_cm": 802, "bonded_neighbours_Å": {"O96": "Si72 1.58", "H97": "Mo102 1.91", "O98": "H99 1.03, Si74 1.58", "H99": "O98 1.03", "Mo102": "H97 1.91, 12 C at 2.26 to 2.34", "C104": "H110 1.08, C103 1.41, C105 1.42, Mo102 2.30"}, "bader_charges_e": {"O96": -1.49, "H97": 0.15, "O98": -1.54, "H99": 0.67, "Mo102": 1.09, "C104": -0.1, "sum over the atoms from the gas": 0.65}, "gap_eV": {"r²SCAN+rVV10": 2.52, "HSE06-D3(BJ)": 3.32}, "dipole_e_Å": 0.15}, {"state": "intermediate 1", "is": "a minimum", "energy_eV": -0.83, "lengths_Å": {"H97–C104": 2.58, "Mo102–O98": 3.88, "O96–H97": 3.29, "H99–O96": 1.27, "Mo102–C104": 2.3, "O98–H99": 1.12}, "other_bonds_since_the_reactants": "H97–Mo102 formed"}, {"state": "intermediate 2", "is": "a minimum", "energy_eV": -0.84, "lengths_Å": {"H97–C104": 2.17, "Mo102–O98": 4.16, "O96–H97": 4.66, "H99–O96": 1.31, "Mo102–C104": 2.32, "O98–H99": 1.1}, "bonded_neighbours_Å": {"O96": "Si72 1.58", "H97": "Mo102 1.69", "O98": "H99 1.10, Si74 1.58", "H99": "O98 1.10", "Mo102": "H97 1.69, 12 C at 2.27 to 2.34", "C104": "H110 1.08, C105 1.41, C103 1.42, Mo102 2.32"}, "bader_charges_e": {"O96": -1.56, "H97": -0.2, "O98": -1.55, "H99": 0.67, "Mo102": 1.26, "C104": -0.08, "sum over the atoms from the gas": 1.15}, "gap_eV": {"r²SCAN+rVV10": 2.78, "HSE06-D3(BJ)": 3.58}, "dipole_e_Å": 0.28, "other_bonds_since_the_reactants": "H97–Mo102 formed"}, {"state": "saddle 2", "is": "a saddle", "energy_eV": 0.0, "lengths_Å": {"H97–C104": 2.34, "Mo102–O98": 2.79, "O96–H97": 3.29, "H99–O96": 1.08, "Mo102–C104": 2.39, "O98–H99": 1.37}, "angles_deg": {"O96–H97–C104": 114, "Mo102–C104–H97": 42, "C104–Mo102–O98": 83, "H99–O98–Mo102": 108}, "imaginary_wavenumber_per_cm": 122, "bonded_neighbours_Å": {"O96": "H99 1.08, Si72 1.59", "H97": "Mo102 1.68", "O98": "Si74 1.57", "H99": "O96 1.08", "Mo102": "H97 1.68, 10 C at 2.23 to 2.39", "C104": "H110 1.08, C103 1.41, C105 1.44, Mo102 2.39"}, "bader_charges_e": {"O96": -1.55, "H97": -0.21, "O98": -1.56, "H99": 0.67, "Mo102": 1.34, "C104": -0.11, "sum over the atoms from the gas": 1.13}, "gap_eV": {"r²SCAN+rVV10": 1.87, "HSE06-D3(BJ)": 2.65}, "dipole_e_Å": 0.14, "other_bonds_since_the_reactants": "Mo102–C105 and Mo102–C106 parted"}, {"state": "intermediate 3", "is": "a minimum", "energy_eV": -0.32, "lengths_Å": {"H97–C104": 2.36, "Mo102–O98": 2.22, "O96–H97": 3.03, "H99–O96": 1.02, "Mo102–C104": 2.39, "O98–H99": 1.5}, "other_bonds_since_the_reactants": "H97–Mo102 formed, and Mo102–C105 and Mo102–C106 parted"}, {"state": "saddle 3", "is": "a saddle", "energy_eV": -0.06, "lengths_Å": {"H97–C104": 1.56, "Mo102–O98": 2.18, "O96–H97": 3.11, "H99–O96": 1.02, "Mo102–C104": 2.33, "O98–H99": 1.51}, "angles_deg": {"O96–H97–C104": 126, "Mo102–C104–H97": 47, "C104–Mo102–O98": 87, "H99–O98–Mo102": 111}, "imaginary_wavenumber_per_cm": 746, "bonded_neighbours_Å": {"O96": "H99 1.02, Si72 1.60", "H97": "Mo102 1.71", "O98": "Si74 1.58, Mo102 2.18", "H99": "O96 1.02", "Mo102": "H97 1.71, O98 2.18, 10 C at 2.22 to 2.39", "C104": "H110 1.09, C103 1.46, C105 1.48, Mo102 2.33"}, "bader_charges_e": {"O96": -1.53, "H97": -0.08, "O98": -1.52, "H99": 0.67, "Mo102": 1.4, "C104": -0.08, "sum over the atoms from the gas": 0.9}, "gap_eV": {"r²SCAN+rVV10": 1.89, "HSE06-D3(BJ)": 2.76}, "dipole_e_Å": -0.14, "other_bonds_since_the_reactants": "Mo102–C105 and Mo102–C106 parted"}, {"state": "the path's end", "is": "a minimum", "energy_eV": -0.29, "lengths_Å": {"H97–C104": 1.16, "Mo102–O98": 2.14, "O96–H97": 3.35, "H99–O96": 1.01, "Mo102–C104": 2.48, "O98–H99": 1.55}, "bonded_neighbours_Å": {"O96": "H99 1.01, Si72 1.61", "H97": "C104 1.16, Mo102 2.00", "O98": "Si74 1.59, Mo102 2.14", "H99": "O96 1.01", "Mo102": "H97 2.00, O98 2.14, 10 C at 2.20 to 2.48", "C104": "H110 1.09, H97 1.16, C105 1.50, C103 1.51, Mo102 2.48"}, "bader_charges_e": {"O96": -1.53, "H97": -0.03, "O98": -1.51, "H99": 0.67, "Mo102": 1.39, "C104": -0.01, "sum over the atoms from the gas": 0.83}, "gap_eV": {"r²SCAN+rVV10": 1.96, "HSE06-D3(BJ)": 2.85}, "dipole_e_Å": -0.06, "other_bonds_since_the_reactants": "H97–Mo102 formed, and Mo102–C105 and Mo102–C106 parted"}, {"state": "the settled product", "bonded_neighbours_Å": {"O96": "H99 1.02, Si72 1.60", "H97": "C104 1.09", "O98": "Si74 1.58, Mo102 2.26", "H99": "O96 1.02", "Mo102": "O98 2.26, 11 C at 2.27 to 2.34", "C104": "H97 1.09, H110 1.10, C105 1.51, C103 1.52"}, "bader_charges_e": {"O96": -1.53, "H97": -0.01, "O98": -1.53, "H99": 0.67, "Mo102": 1.45, "C104": 0.09}, "gap_eV": {"r²SCAN+rVV10": 2.55, "HSE06-D3(BJ)": 3.38}, "dipole_e_Å": -0.09}], "vibrations_at_its_top": {"method": "r²SCAN+rVV10, harmonic, with imaginary wavenumbers written as negative", "moving_atoms": "C12H14MoO3", "zero_point_energy_less_the_reactants_eV": -0.09, "wavenumbers_per_cm": [3216, 3215, 3210, 3200, 3198, 3195, 3189, 3187, 3180, 3176, 3169, 3154, 1915, 1792, 1586, 1533, 1515, 1495, 1486, 1471, 1457, 1447, 1408, 1386, 1356, 1352, 1222, 1181, 1174, 1172, 1168, 1164, 1156, 1145, 1056, 1050, 1035, 1023, 1022, 1018, 994, 993, 990, 984, 975, 970, 957, 948, 924, 906, 881, 875, 852, 844, 839, 826, 812, 750, 679, 658, 633, 621, 602, 581, 532, 462, 431, 419, 413, 404, 375, 371, 367, 330, 320, 306, 282, 246, 238, 226, 185, 137, 101, 94, 71, 47, 45, 36, 26, -129]}, "positions_Å": {"saddle 2": "Si72 8.28 6.36 14.75; Si74 7.34 2.00 14.88; O96 8.51 5.04 15.60; H97 5.54 5.06 17.02; O98 7.18 3.04 16.04; H99 7.87 4.19 15.80; Mo102 4.55 3.73 16.68; C103 3.99 3.63 18.91; C104 5.40 3.69 18.91; C105 6.20 2.52 18.65; C106 5.62 1.47 18.01; C107 4.24 1.57 17.65; C108 3.40 2.53 18.25; H109 3.39 4.41 19.36; H110 5.88 4.56 19.32; H111 7.26 2.55 18.85; H112 6.19 0.60 17.70; H113 3.79 0.78 17.05; H114 2.32 2.45 18.19; C115 2.46 4.24 16.01; C116 3.22 5.44 16.15; C117 4.36 5.63 15.33; C118 4.85 4.59 14.52; C119 4.16 3.35 14.46; C120 2.92 3.23 15.13; H121 1.53 4.12 16.54; H122 2.86 6.23 16.79; H123 4.94 6.54 15.40; H124 5.78 4.70 13.99; H125 4.52 2.54 13.85; H126 2.39 2.29 15.09", "the settled product": "Si72 8.29 6.40 14.74; Si74 7.29 2.01 14.85; O96 8.49 5.07 15.62; H97 2.75 4.74 18.97; O98 6.98 3.08 15.97; H99 7.82 4.31 15.76; Mo102 4.94 3.76 16.65; C103 3.81 2.95 18.44; C104 3.72 4.27 19.17; C105 4.83 5.06 18.52; C106 6.12 4.49 18.49; C107 6.21 3.08 18.48; C108 5.06 2.28 18.42; H109 2.92 2.34 18.31; H110 3.82 4.19 20.26; H111 4.75 6.14 18.44; H112 7.00 5.09 18.32; H113 7.18 2.62 18.34; H114 5.14 1.21 18.24; C115 3.24 2.98 15.35; C116 2.70 4.03 16.17; C117 3.30 5.30 16.19; C118 4.44 5.59 15.38; C119 4.87 4.61 14.48; C120 4.27 3.32 14.46; H121 2.80 2.00 15.34; H122 1.86 3.83 16.81; H123 2.90 6.05 16.85; H124 4.92 6.56 15.41; H125 5.75 4.78 13.87; H126 4.69 2.55 13.83"}, "notes_on_the_results": {"doubts": ["Another proposed path, which might be lower, came to nothing in DFT. A fragment took another site first.", "The relaxation of the arriving gas ran out of steps, with a largest force of 0.04 eV/Å."]}}], "other_sorts_that_were_searched": [{"sort": "loss of its C₆H₆ to the gas", "equation": "Mo(C₆H₆)₂ → Mo(C₆H₆)* + C₆H₆", "outcome": "DFT followed it, but its top, its product or its rate was unsound, so its values are left out. As calculated it wasn't clearly faster than those that are given, though it might be."}], "rates": {"about": "Rates are by transition-state theory, from each named method's energies on r²SCAN+rVV10's structures, with a value for each temperature. The spread is the range of the methods' logarithms. rev-vdW-DF2 and optB88-vdW are close kin, so their agreement shows little. Gases are ideal, with their translation, rigid rotation, symmetry number and spin. Calculated vibrations are r²SCAN+rVV10's harmonic ones, of the whole molecule and of the surface's light atoms that it engages. A small imaginary one counts as real, and any under 50 cm⁻¹ is raised to that. Every site is taken to cover 0.2 nm², to match the calculated one, to ignore its neighbours and to trap each molecule that strikes it while it's empty. Desorption follows from that by detailed balance. “At once” marks a constant over kT/h, about 10¹³ s⁻¹, where this theory fails and no spread is given. A reaction's rate is how fast an unreacted site is converted for good, if that were its only reaction. A product can fall back until its by-product leaves, or until a further step uses it up, which is assumed to take a second. Only the time that a site spends unreacted is counted, so a rate can exceed that step's. The rate includes the wait for a molecule, so it can't exceed the collisions, and methods that all reach that limit may still differ on the barrier. Tunnelling, other conformers and a weakly bound molecule's free gliding are left out, so the spread isn't the whole error. These are single steps on an ideal face, and not rates of growth.", "celsius": [150, 250, 350, 450], "gas_pressure_Pa": 10, "log10_collisions_with_a_site_per_second": [4.2, 4.2, 4.1, 4.1], "the_whole_molecule": {"vibrations": "calculated", "entropy_of_adsorption_J_per_mol_K_at_250_C_and_1_bar": -168, "desorption": {"log10_prefactor_per_second_at_250_C": 16.7, "arrhenius_activation_energy_eV_at_250_C": {"r²SCAN+rVV10": 0.93, "rev-vdW-DF2": 0.8, "optB88-vdW": 1.07, "HSE06-D3(BJ)": 0.99, "ωB97M-V": 1.0}, "log10_rate_constant_per_second": {"r²SCAN+rVV10": [5.6, 7.7, 9.2, 10.2], "rev-vdW-DF2": [7.2, 9.0, 10.2, 11.1], "optB88-vdW": [4.0, 6.5, 8.1, 9.3], "HSE06-D3(BJ)": [4.9, 7.2, 8.7, 9.8], "ωB97M-V": [4.8, 7.1, 8.6, 9.7], "spread": [3.2, 2.5, 2.1, 1.8]}}, "log10_share_of_sites_taken_if_it_did_not_react": {"r²SCAN+rVV10": [-1.4, -3.6, -5.0, -6.1], "rev-vdW-DF2": [-2.9, -4.8, -6.1, -7.0], "optB88-vdW": [-0.2, -2.3, -4.0, -5.2], "HSE06-D3(BJ)": [-0.8, -3.0, -4.6, -5.7], "ωB97M-V": [-0.7, -2.9, -4.5, -5.6], "spread": [2.7, 2.5, 2.1, 1.8]}}, "reactions": [{"equation": "O–H* + Mo(C₆H₆)₂ → O–Mo(C₆H₆)(C₆H₆·H)*", "note": "By r²SCAN+rVV10 at 150 °C its product mostly falls back, so its rate rests on the assumed further step, and would be higher if that is quicker.", "vibrations": "calculated", "over_its_transition_state_from_the_bound_molecule": {"log10_prefactor_per_second_at_250_C": 12.3, "arrhenius_activation_energy_eV_at_250_C": {"r²SCAN+rVV10": 0.93, "rev-vdW-DF2": 0.81, "optB88-vdW": 0.64, "HSE06-D3(BJ)": 1.13, "ωB97M-V": 1.07}, "log10_rate_constant_per_second": {"r²SCAN+rVV10": [1.2, 3.3, 4.8, 5.8], "rev-vdW-DF2": [2.7, 4.5, 5.8, 6.7], "optB88-vdW": [4.7, 6.2, 7.1, 7.9], "HSE06-D3(BJ)": [-1.1, 1.4, 3.2, 4.4], "ωB97M-V": [-0.4, 2.0, 3.7, 4.9], "spread": [5.8, 4.8, 3.9, 3.5]}}, "log10_reverse_rate_constant_per_second": {"r²SCAN+rVV10": [3.0, 5.0, 6.4, 7.4], "rev-vdW-DF2": [3.4, 5.4, 6.7, 7.7], "optB88-vdW": [4.1, 5.9, 7.1, 8.0], "HSE06-D3(BJ)": [2.5, 4.6, 6.1, 7.1], "ωB97M-V": [3.0, 5.0, 6.4, 7.4], "spread": [1.6, 1.3, 1.0, 0.9]}, "log10_rate_of_first_reaching_its_product_per_site_per_second": {"r²SCAN+rVV10": [-0.2, -0.2, -0.3, -0.3], "rev-vdW-DF2": [-0.2, -0.3, -0.3, -0.3], "optB88-vdW": [4.0, 3.7, 3.1, 2.7], "HSE06-D3(BJ)": [-1.9, -1.6, -1.4, -1.2], "ωB97M-V": [-1.1, -0.9, -0.8, -0.7], "spread": [5.9, 5.3, 4.5, 3.9]}, "log10_rate_per_site_per_second": {"r²SCAN+rVV10": [-3.1, -5.2, -6.6, -7.6], "rev-vdW-DF2": [-3.7, -5.7, -7.0, -8.0], "optB88-vdW": [0.4, -2.0, -4.0, -5.3], "HSE06-D3(BJ)": [-4.4, -6.2, -7.5, -8.4], "ωB97M-V": [-4.0, -5.9, -7.2, -8.1], "spread": [4.8, 4.2, 3.5, 3.1]}}]}, "notes_on_the_results": {"doubts": ["The relaxation of the free molecule ran out of steps, with a largest force of 0.04 eV/Å."]}, "run_times": ["relaxations with a learned potential, and not DFT, 2 runs (126 atoms): 4 to 78 s each on one shared H100.", "anneals by molecular dynamics, and relaxations with a learned potential, and not DFT, 3 runs (114 to 126 atoms): 39 to 50 s each on one shared H100.", "search for poses with the learned potential PET-MAD-S 1.6.0 and D3 (126 atoms): 937 s on 16 vCPUs (Intel Xeon).", "r²SCAN+rVV10 relaxation in our DFT code, with the learned potential PET-MAD choosing the steps, 14 runs (101 to 126 atoms): 36 to 486 s each on 16 vCPUs (AMD EPYC, Intel Xeon).", "r²SCAN+rVV10 single point in our DFT code, with a search for lower electronic states, 20 runs (101 to 126 atoms): 43 to 253 s each on 16 vCPUs (AMD EPYC, Intel Xeon).", "r²SCAN+rVV10 relaxation of a molecule in our DFT code, with the learned potential PET-MAD choosing the steps, 3 runs (12 to 25 atoms): 30 to 354 s each on 8 vCPUs (AMD EPYC).", "r²SCAN+rVV10 single point of a molecule in our DFT code, with a search for lower electronic states, 2 runs (12 to 25 atoms): 49 to 70 s each on 8 vCPUs (AMD EPYC).", "search for the step's paths with the learned potential PET-MAD and D3(BJ), 2 runs (126 atoms): 8,715 to 9,410 s each on 16 vCPUs (AMD EPYC).", "first guesses at the step's saddles with the learned potential PET-MAD and D3(BJ), 2 runs (126 atoms): 390 to 409 s each on 16 vCPUs (Intel Xeon).", "searches for saddles and their ends with a learned potential, and not DFT, 6 runs (126 atoms): 14 to 309 s each on one shared H100.", "checks of the proposed structures with the learned potential PET-MAD and D3(BJ), 2 runs (126 atoms): 585 to 807 s each on 8 vCPUs (AMD EPYC).", "r²SCAN+rVV10 search for saddles and their ends in our DFT code, with the learned potential PET-MAD choosing the steps, 2 runs (126 atoms): 4,553 to 6,783 s each on 16 vCPUs (AMD EPYC, Intel Xeon).", "rev-vdW-DF2 single point of a molecule in our DFT code, with a search for lower electronic states, 2 runs (12 to 25 atoms): 34 to 37 s each on 8 vCPUs (AMD EPYC, Intel Xeon).", "optB88-vdW single point of a molecule in our DFT code, with a search for lower electronic states, 2 runs (12 to 25 atoms): 25 to 50 s each on 8 vCPUs (AMD EPYC, Intel Xeon).", "HSE06-D3(BJ) single point of a molecule in our DFT code, with a search for lower electronic states (25 atoms): 10 s on one H200.", "HSE06-D3(BJ) single point of a molecule in our DFT code, with a search for lower electronic states (12 atoms): 45 s on 8 vCPUs (AMD EPYC).", "rev-vdW-DF2 single point in our DFT code, with a search for lower electronic states, 3 runs (101 to 126 atoms): 30 to 67 s each on 16 vCPUs (AMD EPYC).", "optB88-vdW single point in our DFT code, with a search for lower electronic states, 3 runs (101 to 126 atoms): 28 to 61 s each on 16 vCPUs (AMD EPYC).", "HSE06-D3(BJ) single point in our DFT code, with a search for lower electronic states, 3 runs (101 to 126 atoms): 15 to 21 s each on one H200.", "rev-vdW-DF2 single points on 3 structures in our DFT code, with a search for lower electronic states (126 atoms): 207 s on 16 vCPUs (AMD EPYC).", "optB88-vdW single points on 3 structures in our DFT code, with a search for lower electronic states (126 atoms): 131 s on 16 vCPUs (AMD EPYC).", "HSE06-D3(BJ) single points on 3 structures in our DFT code, with a search for lower electronic states (126 atoms): 47 s on one H200.", "ωB97M-V single point in our DFT code, with a search for lower electronic states, 3 runs (101 to 126 atoms): 32 to 36 s each on one H200.", "ωB97M-V single point of a molecule in our DFT code, with a search for lower electronic states (25 atoms): 18 s on one H200.", "rev-vdW-DF2 single points on 6 structures in our DFT code, with a search for lower electronic states (126 atoms): 426 s on 16 vCPUs (AMD EPYC).", "optB88-vdW single points on 6 structures in our DFT code, with a search for lower electronic states (126 atoms): 350 s on 16 vCPUs (AMD EPYC).", "HSE06-D3(BJ) single points on 6 structures in our DFT code, with a search for lower electronic states (126 atoms): 87 s on one H200.", "ωB97M-V single points on 6 structures in our DFT code, with a search for lower electronic states (126 atoms): 209 s on one H200.", "r²SCAN+rVV10 force constants by finite differences in our DFT code, 10 runs (101 to 126 atoms): 179 to 1,357 s each on 16 vCPUs (AMD EPYC, Intel Xeon).", "r²SCAN+rVV10 force constants by finite differences in our DFT code (25 atoms): 1,203 s on 8 vCPUs (AMD EPYC)."]}